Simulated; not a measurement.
{"formula": "ZnV2O6", "space_group": "C2/m", "property": "point defect", "of": {"defect": "V vacancy"}, "method": {"name": "r²SCAN supercell at one k-point, searched from several starting structures in PBEsol, corrected for its size, and set against HSE06's band edges, with the energies of the states that are stable or nearly so from a larger supercell of 144 atoms", "program": "VASP 6.6.1, with our DFT code for the band edges and the permittivity, and pydefect 0.10.1 for the correction", "known_error": "This sort of defect wasn't checked systematically, but donors' levels deeper than 0.1 eV were 0.4 eV from measured ones on average, and anion vacancies' 0.6 eV; formation energies were 0.5 eV off for Schottky and Frenkel pairs, nearly all in halides, and a like calculation of neutral oxygen vacancies was 0.8 eV off; those tests had no larger supercell."}, "notes": ["Charges from +1 to −5 were calculated, in a supercell of 72 atoms whose images lie 9.6 Å apart. There, at one mean-value k-point, away from Γ, VASP relaxed 56 defect structures with PBEsol, and then, with r²SCAN, the best at each charge that the defect held. A relaxation stops, often at its first step in the second functional, once it is predicted to gain under 4 meV more in the first or 8 meV in the second, and that gain is counted. One that runs out of steps may have up to 50 meV left. The size correction (after Kumagai and Oba) uses a static permittivity of 10 to 27 by axis.", "The remaining notes are on the crystal's structure and ground state.", "A measured crystal that otherwise matches it is reported with a distortion to a lower symmetry, which the calculated one lacks.", "In our tests on thirteen oxides of pentavalent V, the gap in r²SCAN was from 13% narrower than the measured one to 30% wider, and more often wider."], "caution": "Some of these results are doubtful; see the notes after them.", "structure": {"cell": {"a": 9.265, "b": 3.478, "c": 6.632, "beta": 110.34}, "sites": [["Zn", "2a", 0, 0, 0], ["V", "4i", 0.1958, 0, 0.6607], ["O", "4i", 0.0379, 0, 0.7276], ["O", "4i", 0.3059, 0, 0.4325], ["O", "4i", 0.3458, 0, 0.8888]], "relaxed_in": "r²SCAN", "starting_structure": "a calculated one from the Materials Project"}, "values": {"host_band_gap_eV": 3.81, "stable_charges": [1, 0, -1, -5], "further_charges_may_be_stable": true, "transition_levels": [{"charges": "+1/0", "above_valence_band_eV": 1.27, "below_conduction_band_eV": 2.55}, {"charges": "0/-1", "above_valence_band_eV": 1.45, "below_conduction_band_eV": 2.37}, {"charges": "-1/-5", "above_valence_band_eV": 2.51, "below_conduction_band_eV": 1.31}], "formation_energy_with_fermi_level_at_valence_band_top_eV": {"+1": 4.39, "0": 5.65, "-1": 7.1, "-2": 9.91, "-3": 12.91, "-4": 14.87, "-5": 17.14}, "formation_energy_with_fermi_level_in_mid_gap_eV": 5.19, "growth_for_these_energies": {"favours_the_defect": "most", "chemical_potentials_from_elements_at_0_K_eV": {"V": -5.92}, "in_equilibrium_with": ["the phases into which the crystal would decompose, in its place", "O₂ gas at 1000 K and 1 bar", "solid V₂O₅ from our own calculations"]}, "opposite_growth": {"chemical_potentials_from_elements_at_0_K_eV": {"V": -5.16}, "in_equilibrium_with": ["the phases into which the crystal would decompose, in its place", "solid V₂O₅ from our own calculations", "solid V₆O₁₃ from the Materials Project"], "adds_to_formation_energy_eV": 0.76}, "unpaired_electrons": {"+1": 0, "0": 1, "-1": 2, "-5": 0}, "capture_of_a_carrier": {"charge_before": -5, "captures": "hole", "zero_phonon_line_eV": 2.27, "relaxation_energy_eV": 0.43, "mean_phonon_energy_meV": 52, "huang_rhys_factor": 8.2, "classical_barrier_to_nonradiative_capture_eV": 1.98, "emission_peak_if_radiative_eV": 1.84, "emission_width_at_300_K_eV": 0.4}}, "ground_state": {"method": "r²SCAN", "program": "our DFT code", "energy_above_hull_meV_per_atom": 5, "magnetic_order": "none"}, "repeats": [{"of": "the study of a defect", "report": ["With r²SCAN, our DFT code recomputed the charge states that are stable or nearly so, on VASP's structures, with its own PAW files and elemental energies. The conditions of growth, the permittivity and HSE06's shift of the band edges weren't recomputed. Our DFT code's orbitals weren't examined, so VASP's runs decide which states count, and which of them move with a band edge. The larger supercell wasn't repeated, so our DFT code's energies are the first one's, with the changes that VASP found in the larger. VASP's values are in brackets. Counting from the valence-band top, it has (+1/0) at 1.23 eV (1.27 eV); (0/−1) at 1.42 eV (1.45 eV); (−1/−5) at 2.52 eV (2.51 eV). The defect's formation energy in mid-gap is 5.29 eV (5.19 eV). In our DFT code the defect's light has no value, since at a charge of −4 its lowest state isn't the one from which VASP's light comes."], "run_times": {"this_calculation": ["Our DFT code, r²SCAN single point, 10 runs (1 k-point): from 20 s (71 atoms, charged cell) to 54 s (71 atoms, spin-polarised, charged cell) on 4 vCPUs (AMD EPYC), summing to 5.5 min.", "pydefect, finite-size charge corrections, 8 runs: 2 to 3 s each on 4 vCPUs, summing to 19 s.", "Our DFT code, r²SCAN single point with band energies, 2 runs (9 atoms, 240 k-points): 12 s (bands at 18 k-points) and 12 s (bands at 26 k-points) on 4 vCPUs (AMD EPYC).", "Together these used 25 vCPU-minutes."]}}], "notes_on_the_results": {"notes": ["Aligned by the mean electrostatic potential, HSE06's valence-band top lies 0.71 eV below r²SCAN's, and its conduction-band bottom 0.53 eV above r²SCAN's, whose gap is 2.58 eV with the supercell's settings. Unless it is said below, a deep level stays put while those edges move, so its depth changes by that edge's shift.", "With r²SCAN, VASP also relaxed the states that are stable or nearly so in a larger supercell, of 144 atoms whose images lie 12.6 Å apart, and corrected them likewise. That changed their energies by 0.00 eV at +1, +0.06 eV at 0, +0.04 eV at −1, 0.00 eV at −2, −0.14 eV at −3, +0.18 eV at −4, +0.27 eV at −4 with the hole trapped and +0.26 eV at −5. The results include those changes, while the structures, the relaxation that follows a capture and any other state's energy are the first cell's. Counting from the valence-band top, the first cell alone gave (+1/0) at 1.21 eV; (0/−1) at 1.46 eV; (−1/−5) at 2.45 eV.", "The level (−1/−5) takes more than one electron at once (negative U), and there the charge −2 lies 0.30 eV higher, −3 lies 0.79 eV higher and −4 lies 0.24 eV higher.", "At a charge of −5, one Zn atom nearby moves 3.0 Å, into the empty site, and then has 4 O at 1.84 to 2.03 Å. At a charge of −1, with two unpaired electrons and 91% of the atoms' spin on two O, one O atom nearby moves 1.4 Å, and then has 1 O at 1.21 Å. At a charge of 0, with one unpaired electron and 84% of the atoms' spin on two O, one O atom nearby moves 1.7 Å, into the empty site, and then has 2 O at 1.30 to 1.42 Å. At a charge of +1, one O atom nearby moves 1.4 Å towards the site, and then has 2 O at 1.38 to 1.49 Å, while one other O atom moves 1.2 Å towards the site, and 4 atoms have between them formed 3 O–O bonds of 1.38 to 1.51 Å.", "At a charge of −3 it or the atoms near it can rearrange, but the best such structure that was found misses being stable by 0.79 eV where it comes nearest: one O atom nearby moves 1.1 Å, and then has 1 O at 1.45 Å, while one other O atom moves 0.6 Å.", "These energies put the crystal 5 meV per atom above its competing phases of other formulas, which is within the functional's error, so it is taken as level with them, which narrows the chemical potentials' range or fixes them.", "At a charge of −5 the defect can capture a hole from the valence-band top, which frees 2.27 eV. The atoms then move, by 1.9 amu^½ Å in mass-weighted distance, and give 0.43 eV to phonons, so the emission peaks at 1.84 eV. Of that relaxation, 0.17 eV is the correction for the cell's size, mostly for the ions' polarisation beyond it. The motion and its forces are only those within the cell. By the forces that set off that motion, the phonons' mean energy is 52 meV, and so the Huang–Rhys factor is 8.2. That makes the band 0.35 eV wide at half its height in the cold, and 0.40 eV at 300 K. The two states' parabolas cross 2.0 eV up, which is the classical barrier to capture without light. Any error in HSE06's gap passes into these energies. This capture is at the level (−4/−5), 2.27 eV above the valence-band top and 1.54 eV below the conduction-band bottom. That isn't among the levels above, since the state at a charge of −4 misses being stable by 0.24 eV where it comes nearest. In that state, with one unpaired electron and 55% of the atoms' spin on two O, one Zn atom nearby moves 3.0 Å, into the empty site, and then has 4 O at 1.84 to 1.96 Å. Stiff modes rule the phonons' mean energy, so the Huang–Rhys factor is a lower bound. In our tests in GaN, this method's emission peaks were 0.15 to 0.9 eV too low.", "At a charge of −3 at least one starting structure didn't settle, or rearranged the whole cell, and is left out. At a charge of −3 or above, the vacancy's holes can bond the anions around it in many ways. So further starting structures brought those anions together, or moved one towards the empty site. The most promising new structures, if any, were also relaxed in r²SCAN, and count where it finds them clearly lower. A still lower one isn't ruled out. At a charge of −5 the correction for the cell's size is 2.8 eV. It takes the charge as a point, and hasn't been tested here at so high a charge, so what rests on that state is less sure than usual.", "With the Fermi level at the valence-band top, Zn on V's site and a distant vacancy of Zn together cost 1.3 eV less, so there this vacancy may turn into such a pair.", "O₂ is taken as no richer than at 1000 K and 1 bar, and all else is at 0 K. With the Fermi level less than 0.39 eV below the conduction-band bottom its energy is below zero, so it would form until it had pushed the Fermi level back.", "The size correction reaches 2.8 eV in the first supercell, so the energy at a charge of −4 and −5 is less sure. The charge 0 is stable by only 0.09 eV, which is within this method's error, so it may not be stable at all. Each charge's spin was chosen at a k-point that splits degenerate levels, and in PBEsol unless another came close there, so a higher one may be the true one. At a charge of −5 it has in effect become Zn on V's site beside a vacancy of Zn. No barrier to that change was calculated, so a plain vacancy may persist, with other levels. Only the nearest neighbours are listed, so longer bonds may be left out. In such a compound of V, HSE06's gap may be too wide as well as too narrow, and the levels' depths err with it. The edges' error also passes into the formation energies of charged states, and of those with a shallow or localised carrier."]}, "run_times": {"this_property": ["Our DFT code, r²SCAN single point (9 atoms, 108 k-points): 6 s on 4 vCPUs (AMD EPYC).", "Our DFT code, HSE06 single point with band energies (9 atoms, 108 k-points, bands at 6 k-points): 59 s on 16 vCPUs (AMD EPYC).", "Our DFT code, r²SCAN single point with band energies (9 atoms, 240 k-points, bands at 4 k-points): 9 s on 4 vCPUs (AMD EPYC).", "Our DFT code, r²SCAN DFPT Γ-point phonons, permittivity and Born charges with their ground state (9 atoms, 144 k-points, further k-points of its own for the field's response): 16 s on 16 vCPUs (AMD EPYC).", "pydefect, finite-size charge corrections, 77 runs: 1 to 6 s each on 4 vCPUs, summing to 3.3 min.", "Its runs, timed or not, include those on the perfect crystal, and any on an element, but not those behind its hull of competing phases."]}}